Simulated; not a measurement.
{"formula": "Y4ZrAg5", "space_group": "P4/mmm", "property": "magnetic ground state among collinear orders", "method": {"name": "r²SCAN", "program": "dft", "known_error": "On metals with no moment on V to Ni or in an f shell in our tests, it told rightly whether a magnet has a net moment or is an antiferromagnet in 4 of 7, gave moments to 7 of 18 that have no magnetic order, and made weak magnets' moments several times too large. Its competing phases and elements may have used any of our builds. Put on one zero, their energies agreed within 0.13 meV per atom in nine of ten, but about one magnetic run in fifty ended in another state."}, "notes": ["The moments are spins alone, and a site's is that within a sphere whose radius is about 0.4 of its atom's shortest bond.", "A label such as Y1 counts that element's sites, in the structure's order.", "r²SCAN can give a metal moments that are too large, or that the real one lacks, and can choose the wrong order."], "caution": "Some of these results are doubtful; see the notes after them.", "values": {"magnetic_order": "ferromagnetic", "kind_of_order_is_decided_in_this_method": true, "net_moment_μB_per_formula_unit": 1.18, "magnetisation_T": 0.06, "site_moments_μB": {"Y1": 0.05, "Zr": 0.59, "Ag2": 0.04}, "spin_polarisation_at_fermi_level_percent": -1, "list_of_orders": [{"order": "parallel spins", "energy_meV_per_magnetic_atom": 0}, {"order": "spins opposed in none of the Zr–Zr pairs at 3.60 Å and all at 17.78 Å", "energy_meV_per_magnetic_atom": 5.1}, {"order": "spins opposed in 1/4 of the Zr–Zr pairs at 3.60 Å and none at 17.78 Å", "energy_meV_per_magnetic_atom": 24}, {"order": "parallel spins (0.7 μB on only half of the Zr)", "energy_meV_per_magnetic_atom": 43}, {"order": "spins opposed in all of the Zr–Zr pairs at 3.60 Å and all at 17.78 Å (0.4 μB on Zr)", "energy_meV_per_magnetic_atom": 94}]}, "structure": {"cell": {"a": 3.594, "c": 17.851}, "sites": [["Y", "2g", 0, 0, 0.1921], ["Y", "2g", 0, 0, 0.3973], ["Zr", "1a", 0, 0, 0], ["Ag", "1d", 0.5, 0.5, 0.5], ["Ag", "2h", 0.5, 0.5, 0.0893], ["Ag", "2h", 0.5, 0.5, 0.295]], "relaxed_in": "r²SCAN", "starting_structure": "a calculated one from the Alexandria database"}, "ground_state": {"method": "r²SCAN", "program": "dft", "energy_above_hull_meV_per_atom": 47}, "notes_on_the_results": {"notes": ["By their coarse meshes of k-points, the list's energies can be several meV off.", "The polarisation is averaged over about 0.1 eV, and is negative since it favours the minority spin.", "This is the lowest state found from eight collinear starts. The list's distances and energies, per Zr, are from rougher runs with fewer k-points, on the structure relaxed from parallel spins. With the full k-points, and relaxed only where that promised a gain, the best other state lies 5.2 meV per Zr higher. The list leaves out further states, from +57 up."]}}